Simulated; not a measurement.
{"formula": "K2BaAm2O7", "space_group": "I4/mmm", "property": "relaxed structure and formation energy", "method": {"name": "r²SCAN", "program": "dft", "known_error": "On compounds of Pa to Cm in our tests, with or without rVV10, it missed over 50 measured formation enthalpies by 0.07 to 0.08 eV per atom and 147 volumes by 2.2% on average."}, "notes": ["DFT took every step of the relaxation. No distortion of lower symmetry was looked for, except any that an order of spins or orbitals brings, so the crystal may be unstable against one.", "The values with spin–orbit coupling rest on a further run, with no atom moved and the spins started along c. All the others leave it out. With Pa to Cm we haven't tested the coupling's effect on the formation energy against measurement, and it can differ much between functionals and between programs.", "The hull is built from a list of measured and predicted phases of these elements, in the same method. Most of those were relaxed by a learned potential and then loosely by DFT, which in a few left the potential's cell as it was.", "In our tests the cohesive energies of Th to Cm missed by up to 1 eV per atom.", "The density takes Am's mass number as 243.", "A label such as O1 counts that element's sites, in the structure's order.", "Our list of phases has no other structure of this formula, so none was compared.", "Nearly all the compounds of Am from which the hull is built are copies of like elements' compounds, so a missing competing phase is likelier than usual.", "A partly filled 5f shell has several states in r²SCAN, and a calculation can end in one that is up to 0.1 eV per atom above the lowest, with another gap and another ranking of the magnetic orders. In our tests against measurement, r²SCAN bound trivalent americium too weakly, by about 0.8 eV for each Am atom, and tetravalent by 0.4. So it can make americium divalent where it really isn't.", "The moments on americium are the spins alone, without the orbital moment, which opposes the spin and is usually as large or larger. The real moments on americium, and their order, may be quite different, or they may vanish.", "Americium has no stable isotope, so this crystal is radioactive.", "Its gap is called direct or indirect in the zone of the magnetic cell, which is twice as large as the crystal's primitive cell and folds its bands. r²SCAN puts the filled 5f levels of americium too high and the empty ones too low, so the real gap may be much wider than r²SCAN's, as it was by 1.5 to 2 eV in our tests of three dioxides.", "With spin–orbit coupling a gap in r²SCAN is usually too narrow, so it needn't be nearer the real one than the gap without.", "r²SCAN can choose the wrong magnetic order, or give one to a crystal that really has none."], "values": {"formation_energy_eV_per_atom": -2.551, "energy_above_hull_meV_per_atom": 0, "cohesive_energy_eV_per_atom": 4.9, "band_gap_eV": 1.23, "gap_is_direct": false, "least_direct_gap_eV": 1.24, "density_g_per_cm3": 6.64, "volume_Å3_per_atom": 16.95, "magnetic_order": "antiferromagnetic", "kind_of_order_is_decided_in_this_method": true, "net_moment_μB_per_formula_unit": 0.0, "formation_energy_with_spin_orbit_eV_per_atom": -2.652, "band_gap_with_spin_orbit_eV": 0.97, "dimensions_of_bonding": 3, "is_polar": false, "nearest_neighbours_Å": {"Am–O": 1.96, "K–O": 2.64, "Ba–O": 2.94}, "neighbours": {"K": "9 O (1 at 2.64, 4 at 3.05 and 4 at 3.06 Å)", "Ba": "12 O (8 at 2.94 and 4 at 3.05 Å) [BaO₁₂ cuboctahedron]", "Am": "6 O (1 at 1.96, 1 at 2.15 and 4 at 2.16 Å) [AmO₆ octahedron, uneven bonds, angles 86 to 94°]", "O1": "2 Am at 2.15 Å (180° apart) and 4 Ba at 3.05 Å", "O2": "1 Am at 1.96 Å and 5 K (1 at 2.64 and 4 at 3.05 Å)", "O3": "2 Am at 2.16 Å (171° apart), 2 Ba at 2.94 Å and 2 K at 3.06 Å"}, "shortest_distances_of_other_pairs_Å": {"K–Am": 3.66, "Ba–Am": 3.74, "K–K": 4.0}, "lowest_mixture_of_other_formulas": [{"formula": "KBaAmO4", "space_group": "I4mm", "share_of_atoms": 0.583, "formation_energy_eV_per_atom": -2.626, "structure_is_by_analogy": true}, {"formula": "K2AmO4", "space_group": "Pbam", "share_of_atoms": 0.292, "formation_energy_eV_per_atom": -2.143, "structure_is_by_analogy": true}, {"formula": "AmO2", "space_group": "Fm-3m", "share_of_atoms": 0.125, "formation_energy_eV_per_atom": -3.092}], "energy_above_that_mixture_meV_per_atom": -7}, "structure": {"cell": {"a": 4.316, "c": 21.845}, "sites": [["K", "4e", 0, 0, 0.1908], ["Ba", "2a", 0, 0, 0], ["Am", "4e", 0, 0, 0.4014], ["O", "2b", 0, 0, 0.5], ["O", "4e", 0, 0, 0.3118], ["O", "8g", 0, 0.5, 0.0912]], "relaxed_in": "r²SCAN", "before_relaxation": {"source": "a guess, made by putting other elements into another crystal's structure, with its cell estimated from like compounds, by learned potentials and a fit to DFT's volumes", "left_out_as_compressed": true, "compared_with": "the relaxed cell, which is over 3% larger"}}, "notes_on_the_results": {"notes": ["Through its 12 O, Ba shares faces with 4 Ba and 8 Am, and corners with 4 Ba. Through its 6 O, Am shares faces with 4 Ba, and corners with 5 Am (Am–O–Am 171 to 180°). That count leaves out K.", "The formation energy is relative to bcc K, bcc Ba, distorted double hcp Am (antiferromagnetic in r²SCAN, unlike the real metal) and O₂ molecules.", "The relaxed crystal is itself among the listed phases, one built by analogy with a form of K₂BaU₂O₇."]}, "run_times": {"relaxation_and_ground_state": ["r²SCAN single point, 10 runs (spin-polarised): from 19 s (12 atoms, 64 k-points, light settings) to 79 s (24 atoms, 32 k-points, light settings) on 4 vCPUs (Intel Xeon), summing to 6.2 min.", "r²SCAN single point, 11 runs (spin-polarised): from 5 s (24 atoms, 36 k-points, light settings) to 68 s (24 atoms, 100 k-points) on 16 vCPUs, summing to 4.9 min.", "r²SCAN relaxation, 2 runs (spin-polarised): 30 s (12 atoms, 100 k-points, 8 steps) and 83 s (24 atoms, 24 k-points, 6 steps) on 16 vCPUs (Intel Xeon).", "r²SCAN single point with band energies, 4 runs (24 atoms, spin-polarised): from 51 s (24 k-points, bands at 15 k-points) to 2.1 min (100 k-points, bands at 21 k-points) on 16 vCPUs (Intel Xeon), summing to 5.3 min.", "r²SCAN+SOC single point with band energies, 2 runs (24 atoms, 24 k-points): 1.9 min (bands at 15 k-points) and 35 min (with a search for the band edges over many further k-points) on 16 vCPUs.", "Together these used 14 vCPU-hours."]}}